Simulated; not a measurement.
{"formula": "KCuCdS2", "space_group": "P2/c", "property": "orbital make-up of the electronic states", "method": {"name": "r²SCAN+rVV10, with Löwdin's projections of the states", "program": "our DFT code", "known_error": "In our tests on 61 crystals, our DFT code and VASP agreed within 0.05 eV on a centre and 1 point on a share nine times in ten, but another choice of orbitals often changes a share by 10 to 60% of itself, and typically moves a centre by 0.1 eV, or by 0.3 for an early metal's d and 0.7 for a metal's p."}, "notes": ["Our DFT code projects the states on free atoms' orbitals, made orthogonal by Löwdin's method, and our own script averages over energy, so counts and shares are approximate.", "A shell's centre is the mean energy of the middle 80% of its filled states, over all its element's atoms, and its marks are the means around their 10% and 90% points. Its count includes its share of the bonds, so a formally empty shell has one too.", "In our tests against measurement (in arXiv:1505.05245 and arXiv:2007.11150), r²SCAN put the d states of Zn and Cd 1.6 to 3.2 eV too high.", "Energies are from the valence-band top, and states are counted down to −12 eV, or −17 for K 3p, Cd 4d and S 3p. A shell may have gaps between its marks, so its centre is a mean and needn't be a level. Weight in a distant band can pull a mark far out, and the centre too.", "The shares of the highest filled and the lowest empty state are means over any states that are degenerate with them. Those within 0.3 eV can differ, since a flatter band nearby can outweigh that state.", "The remaining notes are on the crystal's structure and ground state.", "r²SCAN+rVV10 puts Cu's and Ag's filled d levels too high, so such a compound's gap is typically 0.6 to 1.1 eV too narrow, and can close."], "caution": "Some of these results are doubtful; see the notes after them.", "values": {"filled_shells": {"K 3p": {"electrons_per_atom": 6.0, "centre_eV": -13.4, "lower_mark_eV": -13.6, "upper_mark_eV": -13.0}, "Cu 3d": {"electrons_per_atom": 9.7, "centre_eV": -1.65, "lower_mark_eV": -3.3, "upper_mark_eV": -0.6}, "Cd 4d": {"electrons_per_atom": 10.0, "centre_eV": -8.08, "lower_mark_eV": -8.3, "upper_mark_eV": -7.8}, "S 3p": {"electrons_per_atom": 5.1, "centre_eV": -2.41, "lower_mark_eV": -4.4, "upper_mark_eV": -0.5}}, "shares_within_0.3_eV_of_the_valence_band_top_percent": {"S 3p": 60, "Cu 3d": 35, "Cd 4d": 2, "the rest": 3}, "shares_within_0.3_eV_of_the_conduction_band_bottom_percent": {"S 3p": 15, "Cu 3d": 8, "the rest": 77}, "shares_of_the_highest_filled_state_percent": {"S 3p": 65, "Cu 3d": 30, "Cd 4d": 3, "the rest": 1}, "shares_of_the_lowest_empty_state_percent": {"Cu 3d": 14, "S 3p": 11, "the rest": 74}}, "structure": {"cell": {"a": 7.078, "b": 5.045, "c": 6.978, "beta": 104.6}, "sites": [["K", "2e", 0, 0.2771, 0.25], ["Cu", "2b", 0.5, 0.5, 0], ["Cd", "2f", 0.5, 0.9886, 0.25], ["S", "4g", 0.2681, 0.2202, 0.9455]], "relaxed_in": "r²SCAN+rVV10", "starting_structure": "a calculated one from the Alexandria database"}, "ground_state": {"method": "r²SCAN+rVV10", "program": "our DFT code", "energy_above_hull_meV_per_atom": 16, "magnetic_order": "none"}, "notes_on_the_results": {"notes": ["The highest energy at which K 3p holds most of the states is −13.28 eV, and the next band begins 0.25 eV above that.", "The rest of the states lies in shells that aren't named, such as most elements' outer s, or in no orbital, as between the atoms. At the conduction-band bottom it is so large that the named shells are a poor description. Most metals' empty p shells aren't projected on, so their neighbours' counts and shares take in part of that weight."]}, "run_times": {"this_property": ["Our DFT code, r²SCAN+rVV10 single point with density of states (10 atoms, 80 k-points, 704-point k-mesh for the density of states): 30 s on 16 vCPUs (AMD EPYC)."]}}